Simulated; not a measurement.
{"formula": "TaVGaC", "space_group": "P6_3mc", "property": "magnetic moments under pressure", "method": {"name": "r²SCAN, from cells of slightly less and more volume with the shape and atoms relaxed, at 0 K", "program": "dft", "known_error": "In our tests of r²SCAN on three strongly magnetic metals, the net moment's fall with pressure was within 12% of the measured one in two of them, but three times too small in YFe₂, and in 29 crystals whose d ln m/d ln V was 1 or more, another meta-GGA found no magnetic order in half, and typically differed by a factor of two in the rest."}, "notes": ["The values leave out spin–orbit coupling."], "caution": "The crystal's structure or ground state is in some doubt; see the notes after the results.", "values": {"log_moment_slope_with_log_volume": 6.86, "hydrostatic_bulk_modulus_GPa": 195}, "structure": {"cell": {"a": 3.029, "c": 13.14}, "sites": [["Ta", "2b", "1/3", "2/3", 0], ["V", "2b", "1/3", "2/3", 0.3235], ["Ga", "2b", "1/3", "2/3", 0.6682], ["C", "2a", 0, 0, 0.4022]], "relaxed_in": "r²SCAN", "starting_structure": "a calculated one from the Open Quantum Materials Database"}, "ground_state": {"method": "r²SCAN", "program": "dft", "energy_above_hull_meV_per_atom": 20, "magnetic_order": "ferromagnetic", "kind_of_order_is_decided_in_this_method": false}, "notes_on_the_results": {"notes": ["With 2% less and more volume (steps of 0.02 in ln V), and the shape and atoms relaxed, in the same magnetic order, the pressure changes by +4.08 and −3.71 GPa, which is a bulk modulus of 195 GPa. Each 1% of volume changes a by 0.34% and c by 0.31%.", "The integral of the spin density's size, which is 0.11 μB per atom, changes by −12.85% when squeezed and by +14.57% when stretched, so d ln m/d ln V is 6.86. The net moment changes by −0.033 and +0.036 μB per formula unit.", "The remaining notes are on the crystal's structure and ground state.", "The magnetic order is undecided, since the lowest states are too close to rank with confidence. DFT often gives a metal weak moments that the real one lacks, so this one's may not be real."]}, "run_times": {"this_property": ["r²SCAN relaxation in a fixed cell, 5 runs (8 atoms, 1,024 k-points, spin-polarised): from 14 s (1 step) to 28 s (4 steps) on 16 vCPUs (AMD EPYC), summing to 1.9 min."]}}